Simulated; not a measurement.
{"formula": "Sr3Ga2ZrO8", "space_group": "P-3m1", "property": "relaxed structure and formation energy", "method": {"name": "r²SCAN", "program": "dft", "known_error": "On oxides and halides in our tests, it missed measured formation enthalpies by 0.07 eV per atom and volumes by 1% on average. Its competing phases and elements may have used any of our builds. Put on one zero, their energies agreed within 0.13 meV per atom in nine of ten, but about one magnetic run in fifty ended in another state."}, "notes": ["A learned potential took the relaxation's first steps, and DFT finished it. No distortion of lower symmetry was looked for, except any that an order of spins or orbitals brings, so the crystal may be unstable against one.", "The hull is built from a list of measured and predicted phases of these elements, in the same method. Most of those were relaxed by a learned potential and then loosely by DFT, which in a few left the potential's cell as it was.", "In our tests the cohesive energies of 22 transition metals missed by 0.4 eV per atom on average, and a compound carries its elements' errors in proportion.", "A label such as Sr1 counts that element's sites, in the structure's order.", "Our list of phases has no other structure of this formula, so none was compared.", "The gap in r²SCAN is typically 20 to 30% too narrow, by our tests."], "structure": {"cell": {"a": 5.705, "c": 7.162}, "sites": [["Sr", "1a", 0, 0, 0], ["Sr", "2d", "1/3", "2/3", 0.3552], ["Ga", "2d", "1/3", "2/3", 0.7971], ["Zr", "1b", 0, 0, 0.5], ["O", "2d", "1/3", "2/3", 0.042], ["O", "6i", 0.1672, 0.8328, 0.6744]], "relaxed_in": "r²SCAN", "before_relaxation": {"source": "a calculated one from the Alexandria database", "space_group": "P-3m1", "cell": {"a": 5.783, "c": 7.228}, "sites": [["Sr", "1a", 0, 0, 0], ["Sr", "2d", "1/3", "2/3", 0.354], ["Ga", "2d", "1/3", "2/3", 0.7973], ["Zr", "1b", 0, 0, 0.5], ["O", "2d", "1/3", "2/3", 0.0419], ["O", "6i", 0.1672, 0.8328, 0.6748]]}}, "values": {"formation_energy_eV_per_atom": -2.873, "energy_above_hull_meV_per_atom": 79, "cohesive_energy_eV_per_atom": 5.69, "band_gap_eV": 4.2, "gap_is_direct": false, "least_direct_gap_eV": 4.24, "density_g_per_cm3": 5.11, "volume_Å3_per_atom": 14.42, "magnetic_order": "none", "dimensions_of_bonding": 3, "is_polar": false, "nearest_neighbours_Å": {"Ga–O": 1.75, "Zr–O": 2.07, "Sr–O": 2.24}, "neighbours": {"Sr1": "12 O (6 at 2.86 and 6 at 3.31 Å) [distorted SrO₁₂ icosahedron]", "Sr2": "10 O (1 at 2.24, 3 at 2.81 and 6 at 2.86 Å)", "Ga": "4 O (1 at 1.75 and 3 at 1.86 Å) [GaO₄ tetrahedron, angles 100 to 118°]", "Zr": "6 O at 2.07 Å [ZrO₆ octahedron]", "O1": "1 Ga at 1.75 Å and 4 Sr (1 at 2.24 and 3 at 3.31 Å)", "O2": "1 Ga at 1.86 Å, 1 Zr at 2.07 Å (Ga–O–Zr 171°) and 4 Sr (1 at 2.81 and 3 at 2.86 Å)"}, "shortest_distances_of_other_pairs_Å": {"Sr–Ga": 3.16, "Sr–Zr": 3.45, "Sr–Sr": 3.89, "Ga–Zr": 3.92}, "lowest_mixture_of_other_formulas": [{"formula": "Sr2Ga2O5", "space_group": "Pbca", "share_of_atoms": 0.643, "formation_energy_eV_per_atom": -2.596, "structure_is_from": "the Materials Project"}, {"formula": "SrZrO3", "space_group": "Pnma", "share_of_atoms": 0.357, "formation_energy_eV_per_atom": -3.592, "structure_is_from": "the Materials Project"}], "energy_above_that_mixture_meV_per_atom": 79}, "notes_on_the_results": {"notes": ["Through its 12 O, Sr1 shares faces with 6 Sr and 2 Zr, edges with 6 Sr and 6 Ga, and corners with 6 Sr. Through its 10 O, Sr2 shares faces with 6 Sr, 1 Ga and 3 Zr, edges with 3 Ga, and corners with 9 Sr and 1 Ga. Through its 4 O, Ga shares a face with 1 Sr, edges with 6 Sr, and corners with 1 Sr and 3 Zr. Through its 6 O, Zr shares faces with 8 Sr, and corners with 6 Ga.", "The formation energy is relative to fcc Sr (ferromagnetic in r²SCAN, unlike the real metal; the moments lower that metal by about 8 meV per Sr atom), α-Ga, ω-Zr (lower in r²SCAN than its usual form) and O₂ molecules.", "No moments survive from a start with parallel spins.", "The band gap is indirect, from K to Γ. The least direct gap lies at Γ."]}, "run_times": {"relaxation_and_ground_state": ["The learned potential PET-MAD, first guess at the structure, which DFT may not use (14 atoms): 17 s on 4 vCPUs (Intel Xeon).", "r²SCAN single point, 2 runs (14 atoms): 12 s (4×4×4 k-mesh, spin-polarised) and 12 s (243 k-points) on 4 vCPUs (AMD EPYC).", "r²SCAN relaxation (14 atoms, 4×4×4 k-mesh, 5 steps): 14 s on 4 vCPUs (AMD EPYC).", "r²SCAN single point with band energies, 2 runs (14 atoms, 4×4×4 k-mesh): 12 s (bands at 39 k-points) and 12 s (bands at 12 k-points) on 4 vCPUs (AMD EPYC).", "Together these used 5.3 vCPU-minutes."]}}